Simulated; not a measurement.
{"material": "amorphous Sc₂Ti₂O₇ on Si", "family": "amorphous insulators on silicon, germanium and other cubic channels", "design": {"channel": "Si", "host": "Ti", "guest": "Sc", "share": 0.5, "nitrogen": 0}, "what": "one periodic stack of amorphous Sc₂Ti₂O₇ and Si(001), with two interfaces", "formula": "Sc22Ti22O93Si88", "method": "A stack is periodic, with two abrupt interfaces on Si(001), and has no native oxide, interlayer, hydrogen or fixed charge. The insulator has just enough extra anions to take the electrons of the faces' cut bonds. The insulator was melted and quenched between the faces by the learned potential PET-MAD, with every mass set to 25 u, under restraints that keep the channel whole, its back bonds free of anions, the anions apart and the film unpolarised. Then r²SCAN relaxed it for up to about eight steps at one k-point, with the channel's inner planes held, and lined up the two sides by the potentials at their atoms. The insulator's edges are medians over 6 cells of the glass alone, which PET-MAD quenched and r²SCAN relaxed. They are from PBE0 with 1/ε∞ of exact exchange, in one snapshot of PET-MAD's zero-point and 300 K vibrations. The channel's edges are HSE06's at r²SCAN's lattice, with the valence edge raised as spin–orbit coupling raises r²SCAN's. The code is our DFT code, but for the channel's lattice and spin–orbit shift and the glass's ε∞, which are VASP's.", "check_against_measurements": {"summary": "This method failed its check, against internal photoemission from one group on 12 channels and photoemission from seven groups on silicon. Between channels, a change in the insulator's conduction edge over the channel's valence edge was 0.68 eV off (root mean square), where 0.5 was allowed and predicting no change gives 0.70. A change of insulator was 0.69 eV off for electrons, against 0.64, and 0.87 for holes, against 0.92. Without silica, both were about twice as far off as predicting no change. Against internal photoemission, the conduction edges of insulators other than silica lay 0.5 eV too low on silicon, on average, and 0.5 eV too high on germanium. Barriers for holes were 0.7 eV too high on average, and Al₂O₃'s and HfO₂'s on silicon 0.9 to 2.3 eV too high. Nine of the alloy channels weren't compared, SiGe among them. The channel's gap, which the barrier for electrons subtracts, is unchecked, as are the density, the permittivity and the bonds.", "properties": {}}, "caveats": ["The potential feels no long-range field, and it sets where the ions near the interface end up, and so the interface's dipole. Melting eight pairs again in r²SCAN moved their mean barriers by up to 0.7 eV, and the standard errors leave that out.", "A stack has a gap if r²SCAN gives it over 0.3 eV at its one k-point. The others are averaged in, and the mean is unsound if they are the majority.", "By our own rule, a cell is partly crystallised if its cations' strongest Bragg peak is over half a perfect crystal's. Glassy ones have 0.15 to 0.4 of it, and some lie between.", "The hybrid's gaps of these glasses can miss those of real films by about 2 eV either way. Silica's is 9.9 eV against a measured 8.9 (Afanas'ev and Stesmans, 2000)."], "against_photoemission": "This very pair wasn't compared. In the check's LaScO₃ on Si, the insulator's conduction edge over the channel's valence edge is 0.18 eV below one group's measured value, and the barrier for holes is within 0.1 eV of what follows from that group's gap of the insulator. In the check's Sc₂O₃ on Si, the insulator's conduction edge over the channel's valence edge is 0.33 eV below one group's measured value, and the barrier for holes is 0.51 eV above what follows from that group's gap of the insulator. In the check's TiO₂ on Si, the barrier for holes is 1.13 eV above one group's measured value. This design may miss by another amount.", "this_stack": {"electron_barrier_ev": 0.209, "hole_barrier_ev": 3.76, "r2scan_gap_at_one_k_point_ev": 0.328}, "mean_of_all_stacks": {"electron_barrier_ev": 0.273, "hole_barrier_ev": 3.698, "percent_with_a_gap": 50.0}, "partly_crystallised": false, "strongest_bragg_peak_of_the_cations": 0.262, "mean_atom_of_the_channel_faces": {"bonds_to_insulator_anions": 2.0, "bonds_to_insulator_cations": 0.0, "bonds_along_the_face": 0.0, "share_with_under_four_bonds": 0.0}, "largest_force_left_ev_angstrom": 0.172, "quench_ps": 13.8, "structure_from_learned_potential": {"lattice_angstrom": [[10.88, 0.0, 0.0], [0.0, 10.88, 0.0], [0.0, 0.0, 32.836]], "sites_fractional": [["Si", 0.0222, 0.0209, 0.4123], ["Si", 0.2272, 0.2279, 0.4163], ["Si", 0.0125, 0.511, 0.4172], ["Si", 0.2261, 0.7146, 0.4191], ["Si", 0.5186, 0.0257, 0.4247], ["Si", 0.7357, 0.2374, 0.4117], ["Si", 0.5196, 0.5172, 0.4116], ["Si", 0.7235, 0.7253, 0.4119], ["Si", 0.1233, 0.3729, 0.3745], ["Si", 0.3762, 0.1224, 0.3772], ["Si", 0.1296, 0.8684, 0.3759], ["Si", 0.3703, 0.6225, 0.3734], ["Si", 0.6243, 0.3744, 0.3708], ["Si", 0.8772, 0.1258, 0.3717], ["Si", 0.6157, 0.8787, 0.3767], ["Si", 0.8752, 0.6216, 0.3737], ["Si", 0.0001, 0.2523, 0.3311], ["Si", 0.2533, 0.9966, 0.3336], ["Si", 1.0, 0.7504, 0.3327], ["Si", 0.2484, 0.4966, 0.3319], ["Si", 0.4961, 0.2465, 0.3322], ["Si", 0.7466, 0.9974, 0.3328], ["Si", 0.4957, 0.7522, 0.3328], ["Si", 0.7521, 0.4991, 0.3309], ["Si", 0.125, 0.125, 0.2899], ["Si", 0.375, 0.375, 0.2899], ["Si", 0.125, 0.625, 0.2899], ["Si", 0.375, 0.875, 0.2899], ["Si", 0.625, 0.125, 0.2899], ["Si", 0.875, 0.375, 0.2899], ["Si", 0.625, 0.625, 0.2899], ["Si", 0.875, 0.875, 0.2899], ["Si", 0.0, 0.0, 0.2485], ["Si", 0.25, 0.25, 0.2485], ["Si", 0.0, 0.5, 0.2485], ["Si", 0.25, 0.75, 0.2485], ["Si", 0.5, 0.0, 0.2485], ["Si", 0.75, 0.25, 0.2485], ["Si", 0.5, 0.5, 0.2485], ["Si", 0.75, 0.75, 0.2485], ["Si", 0.125, 0.375, 0.2071], ["Si", 0.375, 0.125, 0.2071], ["Si", 0.125, 0.875, 0.2071], ["Si", 0.375, 0.625, 0.2071], ["Si", 0.625, 0.375, 0.2071], ["Si", 0.875, 0.125, 0.2071], ["Si", 0.625, 0.875, 0.2071], ["Si", 0.875, 0.625, 0.2071], ["Si", 0.0, 0.25, 0.1657], ["Si", 0.25, 0.0, 0.1657], ["Si", 0.0, 0.75, 0.1657], ["Si", 0.25, 0.5, 0.1657], ["Si", 0.5, 0.25, 0.1657], ["Si", 0.75, 0.0, 0.1657], ["Si", 0.5, 0.75, 0.1657], ["Si", 0.75, 0.5, 0.1657], ["Si", 0.125, 0.125, 0.1242], ["Si", 0.375, 0.375, 0.1242], ["Si", 0.125, 0.625, 0.1242], ["Si", 0.375, 0.875, 0.1242], ["Si", 0.625, 0.125, 0.1242], ["Si", 0.875, 0.375, 0.1242], ["Si", 0.625, 0.625, 0.1242], ["Si", 0.875, 0.875, 0.1242], ["Si", 0.0012, 0.9983, 0.083], ["Si", 0.2478, 0.2543, 0.0828], ["Si", 0.0021, 0.4997, 0.0815], ["Si", 0.2512, 0.7495, 0.0808], ["Si", 0.5006, 0.9996, 0.0817], ["Si", 0.751, 0.2492, 0.0826], ["Si", 0.4967, 0.5045, 0.083], ["Si", 0.7495, 0.7517, 0.0826], ["Si", 0.1317, 0.3826, 0.0383], ["Si", 0.3732, 0.1277, 0.0425], ["Si", 0.1235, 0.8737, 0.0399], ["Si", 0.3792, 0.6295, 0.0379], ["Si", 0.6233, 0.3768, 0.044], ["Si", 0.8802, 0.1267, 0.0417], ["Si", 0.6285, 0.8782, 0.0394], ["Si", 0.8761, 0.6263, 0.0414], ["Si", 0.0222, 0.2345, 0.0004], ["Si", 0.2261, 0.0264, 0.0021], ["Si", 0.9801, 0.766, 0.9981], ["Si", 0.2825, 0.4829, 0.9946], ["Si", 0.4836, 0.27, 0.0028], ["Si", 0.7807, 0.9808, 0.0002], ["Si", 0.5286, 0.7339, 0.9964], ["Si", 0.7277, 0.5192, 0.0033], ["O", 0.2775, 0.35, 0.7865], ["O", 0.7755, 0.4782, 0.5255], ["O", 0.3116, 0.2429, 0.5516], ["O", 0.5228, 0.1368, 0.7292], ["Sc", 0.5662, 0.3788, 0.8291], ["O", 0.2237, 0.7226, 0.5687], ["Ti", 0.8646, 0.8752, 0.4863], ["O", 0.4275, 0.6574, 0.8827], ["O", 0.768, 0.8749, 0.7948], ["O", 0.2517, 0.5331, 0.9501], ["Sc", 0.0355, 0.4341, 0.8501], ["O", 0.0705, 0.057, 0.662], ["O", 0.3448, 0.134, 0.8804], ["O", 0.2797, 0.2748, 0.4589], ["Sc", 0.6876, 0.05, 0.7107], ["Ti", 0.0015, 0.9093, 0.6797], ["Ti", 0.4589, 0.5757, 0.742], ["O", 0.3576, 0.8912, 0.8732], ["Ti", 0.4864, 0.7983, 0.8949], ["O", 0.65, 0.3849, 0.6846], ["O", 0.8787, 0.8732, 0.9881], ["O", 0.5196, 0.009, 0.9126], ["Sc", 0.9038, 0.9866, 0.7684], ["O", 0.7644, 0.1456, 0.6643], ["O", 0.0144, 0.3543, 0.7899], ["Sc", 0.305, 0.4049, 0.5778], ["O", 0.9514, 0.6347, 0.5904], ["Sc", 0.2914, 0.5328, 0.8915], ["O", 0.4279, 0.4151, 0.8657], ["O", 0.9553, 0.4507, 0.4579], ["O", 0.7698, 0.7765, 0.4554], ["O", 0.362, 0.8871, 0.7079], ["Sc", 0.7782, 0.9094, 0.8543], ["O", 0.8641, 0.4133, 0.6171], ["O", 0.1153, 0.6149, 0.8698], ["O", 0.7827, 0.9962, 0.597], ["O", 0.6221, 0.6209, 0.423], ["O", 0.3937, 0.4348, 0.6301], ["O", 0.5199, 0.4409, 0.7754], ["O", 0.1643, 0.3153, 0.7135], ["O", 0.1229, 0.1233, 0.4265], ["Sc", 0.1171, 0.6608, 0.6174], ["Ti", 0.7589, 0.3112, 0.6509], ["O", 0.1029, 0.8288, 0.715], ["O", 0.6337, 0.5349, 0.6183], ["Ti", 0.803, 0.2116, 0.8526], ["O", 0.9665, 0.1971, 0.5941], ["O", 0.2612, 0.7884, 0.6435], ["O", 0.7805, 0.1256, 0.7581], ["O", 0.0602, 0.9346, 0.7982], ["Sc", 0.3126, 0.2814, 0.8456], ["O", 0.2856, 0.9723, 0.9607], ["Sc", 0.4004, 0.3541, 0.4935], ["O", 0.5208, 0.6361, 0.6906], ["O", 0.0169, 0.153, 0.7422], ["O", 0.1235, 0.9876, 0.8891], ["O", 0.1738, 0.5983, 0.677], ["Ti", 0.9877, 0.6706, 0.9007], ["Ti", 0.6504, 0.0879, 0.6184], ["O", 0.629, 0.6235, 0.9895], ["O", 0.5, 0.7848, 0.9513], ["O", 0.7705, 0.283, 0.4578], ["O", 0.0127, 0.9911, 0.5639], ["Ti", 0.0491, 0.2215, 0.6871], ["Ti", 0.2381, 0.7451, 0.7005], ["Sc", 0.3214, 0.6836, 0.5171], ["Sc", 0.4919, 0.0445, 0.849], ["Sc", 0.4267, 0.2902, 0.7518], ["O", 0.7353, 0.742, 0.5716], ["O", 0.4664, 0.9543, 0.7939], ["O", 0.9089, 0.3131, 0.6937], ["Sc", 0.5119, 0.8298, 0.6766], ["O", 0.4727, 0.4597, 0.4533], ["O", 0.491, 0.013, 0.4731], ["O", 0.2851, 0.7463, 0.4626], ["O", 0.8969, 0.0652, 0.8354], ["O", 0.3825, 0.3712, 0.9881], ["Sc", 0.4124, 0.0946, 0.5356], ["O", 0.9588, 0.9699, 0.4533], ["O", 0.317, 0.6585, 0.7428], ["O", 0.7774, 0.4561, 0.9619], ["O", 0.5553, 0.6823, 0.7762], ["O", 0.1378, 0.2724, 0.6371], ["O", 0.4832, 0.2196, 0.8169], ["Sc", 0.6753, 0.1458, 0.4934], ["Sc", 0.2425, 0.4286, 0.6698], ["Sc", 0.5954, 0.8541, 0.5654], ["O", 0.9146, 0.5127, 0.8954], ["O", 0.7529, 0.3171, 0.8142], ["O", 0.1165, 0.6144, 0.4288], ["Ti", 0.0688, 0.0357, 0.8389], ["O", 0.1573, 0.1681, 0.8214], ["Ti", 0.6317, 0.1201, 0.9257], ["O", 0.8222, 0.215, 0.5273], ["O", 0.7429, 0.0378, 0.9558], ["O", 0.1524, 0.4761, 0.6056], ["O", 0.9499, 0.7875, 0.5198], ["Ti", 0.0119, 0.3677, 0.5949], ["O", 0.7671, 0.9842, 0.5168], ["O", 0.6398, 0.1244, 0.4282], ["O", 0.2837, 0.9978, 0.5841], ["O", 0.2962, 0.1307, 0.7517], ["O", 0.9598, 0.2879, 0.959], ["O", 0.0036, 0.3819, 0.5415], ["O", 0.5507, 0.2123, 0.9633], ["Ti", 0.3315, 0.8379, 0.5933], ["O", 0.6012, 0.8458, 0.852], ["Ti", 0.8727, 0.3749, 0.5017], ["O", 0.1868, 0.385, 0.873], ["Ti", 0.2813, 0.0009, 0.9059], ["O", 0.0208, 0.7063, 0.9547], ["Sc", 0.7819, 0.5614, 0.5803], ["O", 0.5821, 0.9968, 0.659], ["O", 0.725, 0.2753, 0.9022], ["O", 0.9998, 0.8203, 0.6343], ["Ti", 0.8598, 0.3686, 0.9238], ["Ti", 0.5373, 0.489, 0.6574], ["O", 0.4303, 0.8132, 0.5413], ["O", 0.8907, 0.7875, 0.8794], ["O", 0.3506, 0.5031, 0.53], ["O", 0.9389, 0.2878, 0.8741], ["Sc", 0.8706, 0.2797, 0.756], ["Sc", 0.9067, 0.8121, 0.578], ["O", 0.5519, 0.039, 0.5717], ["Ti", 0.8779, 0.0875, 0.5606], ["O", 0.5992, 0.8905, 0.7311], ["Sc", 0.127, 0.0928, 0.6028], ["O", 0.3994, 0.4316, 0.7088], ["O", 0.6516, 0.2546, 0.6107], ["O", 0.1239, 0.1296, 0.9877], ["O", 0.5251, 0.2269, 0.5117], ["O", 0.4922, 0.8129, 0.6154], ["Ti", 0.4112, 0.0168, 0.7435], ["O", 0.8634, 0.9382, 0.7093], ["Ti", 0.5992, 0.8349, 0.7854], ["Ti", 0.1485, 0.256, 0.7714], ["O", 0.6813, 0.0831, 0.8648]]}, "structure_after_r2scan": {"lattice_angstrom": [[10.88, 0.0, 0.0], [0.0, 10.88, 0.0], [0.0, 0.0, 32.836]], "sites_fractional": [["Si", 0.0266, 0.0197, 0.4103], ["Si", 0.2247, 0.2308, 0.4149], ["Si", 0.0105, 0.5157, 0.4149], ["Si", 0.2244, 0.7178, 0.4172], ["Si", 0.5131, 0.0312, 0.4253], ["Si", 0.7323, 0.2394, 0.4116], ["Si", 0.5235, 0.5209, 0.4107], ["Si", 0.7238, 0.7304, 0.4124], ["Si", 0.1211, 0.3754, 0.3741], ["Si", 0.3751, 0.1261, 0.377], ["Si", 0.1318, 0.8701, 0.3738], ["Si", 0.3709, 0.6237, 0.3737], ["Si", 0.6251, 0.3769, 0.3704], ["Si", 0.8751, 0.1253, 0.373], ["Si", 0.6134, 0.8824, 0.3782], ["Si", 0.873, 0.6273, 0.3734], ["Si", 0.9988, 0.2515, 0.3313], ["Si", 0.2552, 0.9986, 0.3326], ["Si", 0.0004, 0.7511, 0.3318], ["Si", 0.2488, 0.4975, 0.3317], ["Si", 0.4973, 0.2476, 0.3318], ["Si", 0.7454, 0.9981, 0.3331], ["Si", 0.4964, 0.7535, 0.333], ["Si", 0.7533, 0.501, 0.3306], ["Si", 0.125, 0.125, 0.2899], ["Si", 0.375, 0.375, 0.2899], ["Si", 0.125, 0.625, 0.2899], ["Si", 0.375, 0.875, 0.2899], ["Si", 0.625, 0.125, 0.2899], ["Si", 0.875, 0.375, 0.2899], ["Si", 0.625, 0.625, 0.2899], ["Si", 0.875, 0.875, 0.2899], ["Si", 0.0, 0.0, 0.2485], ["Si", 0.25, 0.25, 0.2485], ["Si", 0.0, 0.5, 0.2485], ["Si", 0.25, 0.75, 0.2485], ["Si", 0.5, 0.0, 0.2485], ["Si", 0.75, 0.25, 0.2485], ["Si", 0.5, 0.5, 0.2485], ["Si", 0.75, 0.75, 0.2485], ["Si", 0.125, 0.375, 0.2071], ["Si", 0.375, 0.125, 0.2071], ["Si", 0.125, 0.875, 0.2071], ["Si", 0.375, 0.625, 0.2071], ["Si", 0.625, 0.375, 0.2071], ["Si", 0.875, 0.125, 0.2071], ["Si", 0.625, 0.875, 0.2071], ["Si", 0.875, 0.625, 0.2071], ["Si", 0.0, 0.25, 0.1657], ["Si", 0.25, 0.0, 0.1657], ["Si", 0.0, 0.75, 0.1657], ["Si", 0.25, 0.5, 0.1657], ["Si", 0.5, 0.25, 0.1657], ["Si", 0.75, 0.0, 0.1657], ["Si", 0.5, 0.75, 0.1657], ["Si", 0.75, 0.5, 0.1657], ["Si", 0.125, 0.125, 0.1242], ["Si", 0.375, 0.375, 0.1242], ["Si", 0.125, 0.625, 0.1242], ["Si", 0.375, 0.875, 0.1242], ["Si", 0.625, 0.125, 0.1242], ["Si", 0.875, 0.375, 0.1242], ["Si", 0.625, 0.625, 0.1242], ["Si", 0.875, 0.875, 0.1242], ["Si", 0.0017, 0.997, 0.0827], ["Si", 0.2485, 0.2531, 0.0827], ["Si", 0.0028, 0.4986, 0.0815], ["Si", 0.2518, 0.7483, 0.0806], ["Si", 0.5011, 0.9985, 0.0818], ["Si", 0.7514, 0.2482, 0.0826], ["Si", 0.4972, 0.503, 0.0828], ["Si", 0.7499, 0.7506, 0.0824], ["Si", 0.1309, 0.3802, 0.0379], ["Si", 0.3729, 0.1249, 0.0423], ["Si", 0.1233, 0.8709, 0.0391], ["Si", 0.378, 0.6264, 0.0371], ["Si", 0.6223, 0.3733, 0.0434], ["Si", 0.8788, 0.1246, 0.0411], ["Si", 0.6265, 0.8753, 0.0388], ["Si", 0.8756, 0.6233, 0.0411], ["Si", 0.023, 0.2305, 0.0008], ["Si", 0.2258, 0.0244, 0.002], ["Si", 0.9776, 0.7636, 0.998], ["Si", 0.2815, 0.4783, 0.9945], ["Si", 0.4815, 0.2671, 0.0025], ["Si", 0.78, 0.9766, 0.0005], ["Si", 0.5288, 0.7285, 0.9963], ["Si", 0.7264, 0.5162, 0.0035], ["O", 0.2759, 0.3384, 0.784], ["O", 0.7646, 0.49, 0.5219], ["O", 0.2757, 0.2236, 0.5607], ["O", 0.5179, 0.1209, 0.7232], ["Sc", 0.5629, 0.3669, 0.8268], ["O", 0.1919, 0.7176, 0.5687], ["Ti", 0.8686, 0.8863, 0.4853], ["O", 0.4257, 0.6481, 0.8818], ["O", 0.7654, 0.8685, 0.7936], ["O", 0.2481, 0.5265, 0.9494], ["Sc", 0.0312, 0.4311, 0.8498], ["O", 0.0722, 0.0578, 0.6593], ["O", 0.3437, 0.123, 0.8772], ["O", 0.2763, 0.2769, 0.4584], ["Sc", 0.6879, 0.0349, 0.7076], ["Ti", 0.004, 0.9121, 0.6777], ["Ti", 0.4527, 0.565, 0.7411], ["O", 0.3555, 0.8807, 0.8727], ["Ti", 0.4845, 0.7888, 0.8945], ["O", 0.6328, 0.3635, 0.6796], ["O", 0.8773, 0.8703, 0.9864], ["O", 0.5178, 0.0001, 0.911], ["Sc", 0.9022, 0.9797, 0.7672], ["O", 0.7628, 0.1304, 0.6605], ["O", 0.0099, 0.3505, 0.7887], ["Sc", 0.2833, 0.3994, 0.5779], ["O", 0.9264, 0.6272, 0.592], ["Sc", 0.2883, 0.5242, 0.8912], ["O", 0.4251, 0.4051, 0.863], ["O", 0.9531, 0.4589, 0.4567], ["O", 0.773, 0.7829, 0.4561], ["O", 0.3632, 0.8738, 0.7044], ["Sc", 0.7749, 0.902, 0.8536], ["O", 0.844, 0.4103, 0.6164], ["O", 0.1129, 0.6094, 0.8702], ["O", 0.8072, 0.9943, 0.5895], ["O", 0.6244, 0.6244, 0.4241], ["O", 0.3758, 0.4284, 0.6293], ["O", 0.5167, 0.4292, 0.7729], ["O", 0.1555, 0.3081, 0.7129], ["O", 0.1213, 0.126, 0.4258], ["Sc", 0.0921, 0.6589, 0.6188], ["Ti", 0.7485, 0.2959, 0.6474], ["O", 0.0979, 0.8292, 0.7158], ["O", 0.6097, 0.5226, 0.615], ["Ti", 0.8009, 0.2053, 0.8531], ["O", 0.9608, 0.2024, 0.5952], ["O", 0.2247, 0.7931, 0.6434], ["O", 0.774, 0.1161, 0.7554], ["O", 0.0551, 0.9264, 0.7982], ["Sc", 0.3087, 0.2726, 0.8435], ["O", 0.2858, 0.9715, 0.96], ["Sc", 0.3959, 0.362, 0.4908], ["O", 0.5197, 0.6213, 0.69], ["O", 0.0109, 0.1469, 0.7419], ["O", 0.1228, 0.9792, 0.888], ["O", 0.1597, 0.596, 0.6769], ["Ti", 0.9847, 0.6643, 0.9008], ["Ti", 0.6683, 0.0656, 0.6131], ["O", 0.6309, 0.6209, 0.9874], ["O", 0.4962, 0.7777, 0.9507], ["O", 0.7669, 0.2906, 0.4575], ["O", 0.0434, 0.0555, 0.5443], ["Ti", 0.043, 0.2144, 0.6842], ["Ti", 0.2279, 0.7418, 0.6998], ["Sc", 0.2868, 0.6756, 0.5162], ["Sc", 0.4911, 0.0341, 0.8478], ["Sc", 0.4239, 0.2762, 0.7498], ["O", 0.7091, 0.733, 0.5732], ["O", 0.4672, 0.9456, 0.7915], ["O", 0.8976, 0.3005, 0.6922], ["Sc", 0.5166, 0.8118, 0.6763], ["O", 0.478, 0.4608, 0.4527], ["O", 0.4781, 0.0197, 0.4741], ["O", 0.2769, 0.7496, 0.4622], ["O", 0.8936, 0.0596, 0.8344], ["O", 0.3824, 0.3682, 0.9864], ["Sc", 0.4098, 0.0858, 0.5339], ["O", 0.9789, 0.9534, 0.4516], ["O", 0.3115, 0.649, 0.7404], ["O", 0.7761, 0.449, 0.9622], ["O", 0.551, 0.6738, 0.7744], ["O", 0.1302, 0.2817, 0.6373], ["O", 0.4794, 0.2093, 0.8134], ["Sc", 0.6702, 0.164, 0.495], ["Sc", 0.2306, 0.4264, 0.6708], ["Sc", 0.5591, 0.8297, 0.5684], ["O", 0.9113, 0.5071, 0.8951], ["O", 0.7496, 0.3074, 0.8136], ["O", 0.1147, 0.6179, 0.4277], ["Ti", 0.0655, 0.029, 0.8384], ["O", 0.1518, 0.161, 0.8196], ["Ti", 0.6277, 0.1136, 0.9257], ["O", 0.8113, 0.2368, 0.529], ["O", 0.739, 0.0334, 0.9558], ["O", 0.1364, 0.4794, 0.6048], ["O", 0.9397, 0.8143, 0.5268], ["Ti", 0.996, 0.3715, 0.5946], ["O", 0.7812, 0.0157, 0.508], ["O", 0.632, 0.133, 0.4305], ["O", 0.2797, 0.9882, 0.5816], ["O", 0.2949, 0.1178, 0.7496], ["O", 0.9623, 0.2833, 0.9583], ["O", 0.9951, 0.3896, 0.5409], ["O", 0.5447, 0.2063, 0.9622], ["Ti", 0.302, 0.8278, 0.5935], ["O", 0.5977, 0.8383, 0.8503], ["Ti", 0.8671, 0.3877, 0.4998], ["O", 0.1843, 0.3787, 0.8706], ["Ti", 0.2805, 0.9929, 0.9051], ["O", 0.0178, 0.7019, 0.9543], ["Sc", 0.7608, 0.5516, 0.5792], ["O", 0.6088, 0.9576, 0.6519], ["O", 0.7247, 0.2662, 0.9027], ["O", 0.9768, 0.8176, 0.6346], ["Ti", 0.8588, 0.3626, 0.9245], ["Ti", 0.5218, 0.4751, 0.6562], ["O", 0.4023, 0.7931, 0.5417], ["O", 0.8867, 0.7788, 0.878], ["O", 0.3267, 0.4952, 0.529], ["O", 0.9371, 0.2829, 0.8733], ["Sc", 0.8651, 0.2699, 0.7545], ["Sc", 0.8753, 0.8043, 0.5816], ["O", 0.5537, 0.0177, 0.5681], ["Ti", 0.8916, 0.1021, 0.5522], ["O", 0.6002, 0.8787, 0.7294], ["Sc", 0.1457, 0.1203, 0.5916], ["O", 0.392, 0.422, 0.7075], ["O", 0.6525, 0.2319, 0.6056], ["O", 0.1249, 0.1275, 0.9865], ["O", 0.5069, 0.2316, 0.5165], ["O", 0.4574, 0.7943, 0.6176], ["Ti", 0.4082, 0.0046, 0.7407], ["O", 0.8659, 0.9358, 0.7076], ["Ti", 0.5974, 0.8261, 0.7844], ["Ti", 0.1397, 0.2515, 0.7702], ["O", 0.6779, 0.0762, 0.8637]]}, "definitions": "The barrier for holes is the channel's valence edge less the insulator's, and that for electrons is the insulator's conduction edge less the channel's. By our own rule, the glass's valence edge passes over one filled level for every 20 anions, which in oxides usually puts it 0.2 to 0.7 eV under the highest, and with nitrogen can put it further. Its conduction edge passes over up to as many empty levels that are spread over fewer than ten atoms.", "run_times": ["r²SCAN and HSE06 on the channel's crystal in our DFT code (8 atoms): 26 s on 16 vCPUs (Intel Xeon).", "melt, quench and vibrations of the glass with PET-MAD, 6 runs (110 atoms): 2,311 to 3,301 s each on 4 vCPUs (AMD EPYC).", "r²SCAN relaxation of the glass in our DFT code, 6 runs (110 atoms): 186 to 826 s each on 16 vCPUs (AMD EPYC, Intel Xeon).", "levels of the glass in our DFT code, once with HSE06 and twice with dielectric-dependent PBE0, 6 runs (110 atoms): 238 to 871 s each on 16 vCPUs (AMD EPYC, Intel Xeon).", "melt and quench of the insulator on the channel with PET-MAD, 10 runs (225 atoms): 1,174 to 2,610 s each on 16 vCPUs (AMD EPYC).", "r²SCAN relaxation of the stack in our DFT code, 10 runs (225 atoms): 157 to 649 s each on 16 vCPUs (AMD EPYC, Intel Xeon)."]}